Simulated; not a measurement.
{"property": "capture of carriers at a defect's level", "host": "4H-SiC", "formula": "SiC", "space_group": "P6_3mc", "defect": "P on a site of C next to a vacancy of C", "symbol": "P_C–v_C", "level": "(+3/+2)", "lies_on": "the quasi-cubic site of C and the quasi-cubic site of C", "series": ["Capture at the levels of P_C–v_C in 4H-SiC", "Capture at the (+3/+2) level of P_C in 4H-SiC, alone and with a neighbouring defect", "Capture at the (+3/+2) level of v_C in 4H-SiC, alone and with a neighbouring defect"], "method": "Every value is calculated by DFT, and not measured, in our plane-wave PAW DFT code. Each is under its method's name: the screened hybrid HSE06; DD-r²SCAN, which is r²SCAN with a share of 1/ε∞ = 0.151 of unscreened exact exchange; the middle-range hybrid HISS; or plain r²SCAN, whose gap is too narrow. The cell has 160 sites, on r²SCAN's lattice, with a shifted 2×2×2 k-mesh and smooth cutoffs centred on 390 eV (HSE06, DD-r²SCAN, HISS and r²SCAN). Each charge's start came from a search of many sites, shapes and spins in r²SCAN and HSE06, on an earlier build. HSE06 relaxed those starts. To find two states that a downhill path joins, one charge's structure is then given the other charge and relaxed. Each method relaxed both states at those spins, and followed each along the line through the minima, with closed shells kept unpolarised. Lower electronic states were searched for at both minima's structures, and not at the other points. The points take a looser SCF tolerance than the default, which moved a test's energy by under 0.2 meV. Where the carrier leaves its orbital on the defect, the difference of the two curves is extended as a straight line. Levels have Kumagai and Oba's correction (Phys. Rev. B 89, 195205), and count from that method's own band edges. The ions beyond the cell are added, as a second vibration that a point charge displaces, to the relaxation energies, Huang–Rhys factors, light, barriers and cross-sections. Cross-sections follow Alkauskas, Yan and Van de Walle (Phys. Rev. B 90, 075202), on each method's anharmonic curves. All take HSE06's electron–phonon coupling with the bands within 26 meV of the edge, uncorrected for the cell's charge, and a point charge's Sommerfeld factor at HSE06's harmonic mean mass. That analysis is by our own code. There is no spin–orbit coupling, dispersion term, vibrational entropy or narrowing of the gap by vibrations.", "lab_check": {"result": "This kind missed most of the marks that were set before it was compared with measurements. Only its levels passed. The figures are HSE06's, mostly for Si, Ge and GaN, and no gate oxide or silicon nitride was checked.", "levels": "Passed in HSE06 and DD-r²SCAN, and missed in the other two. 55 of 57 were found, and missed by 0.13 eV on average (10% of the gap), and by up to 0.67. DD-r²SCAN's missed by 0.13, HISS's by 0.18 and r²SCAN's by 0.28. Differences within a host missed by 0.14 eV, which is 90% of their mean size, though those over 0.2 eV had the right sign in 93% of pairs. The only three in oxides (Ga₂O₃ and ZnO) were all about 0.4 eV too shallow (34 to 71% of their depth). HSE06's gaps of GaN and AlN are 8% too narrow, and the other hybrids' 5 to 16% too wide. Oxides' gaps may be further off.", "relaxation_energies": "Missed. 20 were too large by 0.17 eV on average (53% of the measured mean), as an offset and not a factor, and the other hybrids' were larger still. In GaN about 0.07 eV of that comes from how the measured ones are defined. Changes within a host were good to 28%, and those over 0.1 eV had the right sign in 96% of pairs. Ten phonon energies were 37% too low, largely as they leave out the ions beyond the cell.", "light": "Missed. All 16 energies were too low, by 0.45 eV on average (17%; DD-r²SCAN's missed by 12% and HISS's by 11%) and by up to 1.3 in ZnO, though changes over 0.2 eV within a host all had the right sign. Ten widths in GaN were within 11% on average, but their order was unreliable.", "cross_sections": "Missed badly. 30 of 44 got a value. The 16 that release under three times their relaxation energy were off by a median factor of 10, and by up to 10⁵. The other 14 were off by a median factor of about 6,000, and by up to 10¹⁰ or more, nearly all too low, as were all 7 at attractive centres.", "barriers": "Missed. The cross-sections' own had a value for only 11, which missed by 0.02 eV on average, or as much as their size. Of the 16 classical barriers on the curves, 8 were under 0.1 eV, and the rest were 0.12 to 2.3 eV. So a high barrier or a small cross-section here doesn't show that the real capture is slow."}, "known_error": "A random sample, of 69 levels of 25 defects, was repeated in HSE06 in a cell about twice as large, at one k-point. In gaps over 2 eV the levels moved by 0.3% of the gap on average, the relaxation energies by 1.5% of their mean and the barriers by 5% of theirs. In narrower gaps those were 1.3%, 7% and 27%, the last mostly in a few cases. Cross-sections typically moved under twofold, but at worst by over 10⁵ (in Ge). By the later, fuller set of those repeats, about one in nine distances between the minima, and one in seven Huang–Rhys factors, moved by 10% or more. Searching 26 crossings in all coordinates changed their barriers by about 20% of their mean, and lowered 5 by over 0.1 eV. In a small cell, VASP's HSE06 repeated 172 sums of the two relaxation energies to 0.3% of their mean in the wider gaps, and to 0.5% in the narrower. In one more it ended in another electronic state, and was 55% higher. A barrier that rests on an extended curve is rough. Searching 61 defects again, with three times the random moves, found a lower state at 7 of their 183 stable charges (4%).", "definitions": "Q is the mass-weighted distance along the straight line from the higher charge's minimum (x = 0) to the lower's (x = 1). A charge's relaxation energy is its energy at the other's structure above its own minimum. Its phonon energy is from the cell's curvature along Q about that minimum, and its Huang–Rhys factor counts the phonons in its relaxation. A barrier on the curves is the least classical energy at which the two states meet, with the carrier at its band's edge. Tunnelling or a crossing off the line can make a real activation energy far lower, and a repulsive centre's field adds to it. Marcus's is (released − λ)²/4λ, for the mean relaxation energy λ, where the two are within twofold. A capture is inverted if it releases more than the final charge's relaxation energy. Light's energies are vertical ones, between the level and that band's edge. They're given where they lie in the gap and both charges keep the carrier on the defect, and don't show that it glows. A width is at half height, for a Gaussian. It takes one vibration along the line for all those in the cell, and so is narrower than they would give wherever soft and stiff ones both take part. A cross-section is for direct capture by many phonons alone, into one final structure, and is the coefficient over √(3kT/m), with the density-of-states mass. It leaves out capture through excited or hydrogen-like states, other vibrations, Auger capture and light, so a real one can be far larger. The carrier is taken to be in its band, though many oxides trap holes by themselves. A host's atom between the sites, with an empty site beside it, has sometimes just swung aside by about 1 Å, with its bonds whole. A small v is a vacancy.", "notes_with_values_in_HSE06_unless_they_name_another_method": ["Some of these results are doubtful; see the notes after them."], "band_gap_eV": {"HSE06": 3.14, "DD-r²SCAN": 3.5, "HISS": 3.68, "r²SCAN": 2.61}, "level_above_valence_band_eV": {"HSE06": 0.91, "DD-r²SCAN": 0.99, "HISS": 1.25, "r²SCAN": 0.47}, "distance_between_the_minima_u½Å": {"HSE06": 1.71, "DD-r²SCAN": 1.66, "HISS": 1.75, "r²SCAN": 1.58}, "longest_move_of_an_atom_Å": {"HSE06": 0.21, "DD-r²SCAN": 0.2, "HISS": 0.22, "r²SCAN": 0.19}, "part_of_each_relaxation_energy_from_ions_beyond_the_cell_eV": 0.09, "states": [{"charge": 3, "net_spin_μB": 0, "structure_in_HSE06": "One P lies on a 4-fold site of C, with 4 Si at 2.15 to 2.19 Å. A 4-fold site of C is empty, 2.98 Å from the P.", "relaxation_energy_eV": {"HSE06": 0.59, "DD-r²SCAN": 0.58, "HISS": 0.66, "r²SCAN": 0.51}, "phonon_energy_meV": {"HSE06": 38, "DD-r²SCAN": 39, "HISS": 40, "r²SCAN": 38}, "Huang_Rhys_factor": {"HSE06": 14.0, "DD-r²SCAN": 13.0, "HISS": 15.0, "r²SCAN": 12.0}}, {"charge": 2, "net_spin_μB": 1, "structure_in_HSE06": "One P lies on a 4-fold site of C, with 4 Si at 2.16 to 2.21 Å. A 4-fold site of C is empty, 2.92 Å from the P.", "relaxation_energy_eV": {"HSE06": 0.56, "DD-r²SCAN": 0.57, "HISS": 0.6, "r²SCAN": 0.53}, "phonon_energy_meV": {"HSE06": 39, "DD-r²SCAN": 40, "HISS": 40, "r²SCAN": 39}, "Huang_Rhys_factor": {"HSE06": 13.0, "DD-r²SCAN": 13.0, "HISS": 14.0, "r²SCAN": 12.0}}], "electron_capture": {"reaction": "P_C–v_C(+3) + e⁻ → P_C–v_C(+2)", "centre": "attractive", "energy_released_eV": {"HSE06": 2.23, "DD-r²SCAN": 2.51, "HISS": 2.43, "r²SCAN": 2.14}, "barrier_rests_on_an_extended_curve_in": "HSE06 and r²SCAN", "barrier_on_the_curves_eV": {"HSE06": "1.5 to 2.3, by where the extension begins", "DD-r²SCAN": "not found, as too few points count", "HISS": "not found, as too few points count"}, "Marcus's_barrier_eV": {"HSE06": 1.19, "DD-r²SCAN": 1.62, "HISS": 1.3, "r²SCAN": 1.27}, "emitted_light_eV": {"HSE06": 1.67, "DD-r²SCAN": 1.94, "HISS": 1.84, "r²SCAN": 1.61}, "its_width_at_0_K_eV": {"HSE06": 0.37, "DD-r²SCAN": 0.38, "HISS": 0.38, "r²SCAN": 0.38}, "absorbed_light_that_frees_the_carrier_eV": {"HSE06": 2.82, "DD-r²SCAN": 3.09, "HISS": 3.1}, "doubts_on_the_cross_section": "An attractive centre often captures much faster through its hydrogen-like states.", "direct_multiphonon_cross_section_at_300_K_cm²": {"r²SCAN": 1.1e-22}, "in_HSE06": {"coupling_eV_per_u½Å": 0.049, "coupling_taken_at": "P_C–v_C(+2)", "Sommerfeld_factor_at_300_K": 28.0}}, "hole_capture": {"reaction": "P_C–v_C(+2) + h⁺ → P_C–v_C(+3)", "centre": "repulsive", "energy_released_eV": {"HSE06": 0.91, "DD-r²SCAN": 0.99, "HISS": 1.25, "r²SCAN": 0.47}, "barrier_on_the_curves_eV": {"HSE06": 0.05, "DD-r²SCAN": 0.08, "r²SCAN": 0.0}, "Marcus's_barrier_eV": {"HSE06": 0.05, "DD-r²SCAN": 0.07, "HISS": 0.15, "r²SCAN": 0.0}, "emitted_light_eV": {"HSE06": 0.32, "DD-r²SCAN": 0.41, "HISS": 0.58}, "its_width_at_0_K_eV": {"HISS": 0.43}, "absorbed_light_that_frees_the_carrier_eV": {"HSE06": 1.47, "DD-r²SCAN": 1.56, "HISS": 1.84, "r²SCAN": 1.0}, "doubts_on_the_cross_section": "A point charge overstates the repulsion of so heavy or weakly screened a carrier.", "direct_multiphonon_cross_section_at_300_K_cm²": {"HSE06": 1.2e-19, "DD-r²SCAN": 5.8e-20, "HISS": 1.7e-20, "r²SCAN": 2.9e-19}, "its_range_among_the_hybrids_in_decades": 0.8, "in_HSE06": {"coupling_eV_per_u½Å": 0.038, "coupling_taken_at": "P_C–v_C(+3)", "Sommerfeld_factor_at_300_K": 2.2e-05, "coefficient_at_300_K_cm³_per_s": 1.1e-12, "cross_section_cm²": {"150 K": 3.6e-21, "450 K": 6.6e-19}, "its_activation_energy_near_300_K_eV": 0.12}}, "agreement_between_methods": {"the_level_lies": {"in the gap's lower half": "HSE06, DD-r²SCAN, HISS and r²SCAN"}, "the_electron's_capture_is": {"inverted": "HSE06, DD-r²SCAN, HISS and r²SCAN"}, "the_hole's_capture_is": {"inverted": "HSE06, DD-r²SCAN and HISS", "not inverted": "r²SCAN"}, "range_of_λ_among_the_hybrids_as_percent_of_its_mean": 9}, "atoms_in_HSE06": {"orbital_that_takes_the_carrier": "By Löwdin's projections at x = 0.5 and one k-point, which can make like atoms differ, it has 23% on Si3 (mostly p), 16% on Si7 (mostly p), 10% on Si1 (mostly p) and 6% on Si2 (mostly p), and 7% on the half of the atoms that is furthest from the defect.", "bonds_and_near_distances_that_change_most_Å_from_+3_to_+2": ["Si7–Si3 3.573 → 3.226", "Si1–Si2 2.789 → 2.625", "Si7–Si2 3.471 → 3.310", "Si1–Si7 3.365 → 3.226", "Si3–C4 1.829 → 1.886", "Si7–C3 1.809 → 1.865", "Si2–C1 1.868 → 1.912", "Si1–P1 2.173 → 2.210", "Si8–C2 1.932 → 1.900"], "shortest_distances_between_a_vacancy's_neighbours_Å": ["Si–Si 2.79 → 2.63 (3.08 in the perfect crystal)", "Si–Si 3.24 → 3.18 (3.08 in the perfect crystal)", "Si–Si 3.37 → 3.23 (3.08 in the perfect crystal)", "Si–Si 3.35 → 3.26 (3.08 in the perfect crystal)", "Si–Si 3.47 → 3.31 (3.08 in the perfect crystal)", "Si–Si 3.57 → 3.23 (3.08 in the perfect crystal)"], "columns": "atom | place at x = 0, in Å from the defect's middle | move to x = 1, in Å | moments at x = 0 and 1, in μB | Bader charges likewise", "nearest_atoms": ["P1 | -0.74 1.29 -0.01 | 0.05 -0.04 0.01 | 0.00 0.01 | -2.06 -2.05", "Si1 | 1.02 0.26 0.74 | 0.08 -0.05 0.03 | 0.00 0.12 | 1.93 1.90", "Si2 | 2.37 -2.17 0.71 | -0.02 0.09 0.01 | 0.00 0.09 | 2.33 2.27", "Si3 | -0.98 -2.28 0.73 | 0.07 0.04 -0.11 | 0.00 0.17 | 2.55 2.31", "Si4 | -2.54 0.38 0.73 | 0.01 0.00 -0.01 | 0.00 0.00 | 2.81 2.80", "Si5 | -0.79 1.39 -2.16 | 0.00 -0.01 0.01 | 0.00 0.00 | 2.84 2.83", "Si6 | -0.78 3.36 0.72 | 0.00 -0.02 -0.01 | 0.00 0.00 | 2.79 2.78", "Si7 | 0.74 -1.29 -2.23 | -0.07 -0.03 0.20 | 0.00 0.16 | 2.67 2.39", "C1 | 2.25 -3.90 0.01 | -0.01 0.04 0.01 | 0.00 0.00 | -2.82 -2.80", "C2 | -0.78 -3.94 0.00 | -0.02 -0.03 -0.01 | 0.00 0.03 | -2.83 -2.85", "C3 | 2.29 -0.40 -2.50 | -0.04 -0.02 0.04 | 0.00 0.01 | -2.85 -2.81", "C4 | -0.80 -2.17 2.55 | 0.02 0.01 -0.05 | 0.00 0.01 | -2.82 -2.80", "Si8 | -2.35 -4.86 0.65 | 0.01 0.00 -0.01 | 0.00 0.01 | 2.85 2.86"]}, "curves_in_HSE06": {"columns": "x | Q in u½Å | the cell's energy in eV above its own minimum, of P_C–v_C(+3) | of P_C–v_C(+2). Brackets mark a point that the curve leaves out, as one charge's electrons are changing their state there or before it, and a dash one that wasn't obtained.", "points": ["-2.29 | -3.90 | 2.601 | –", "-1.67 | -2.85 | 1.398 | (2.697)", "-1.09 | -1.86 | 0.598 | (1.744)", "-0.53 | -0.90 | 0.140 | 1.011", "0.00 | 0.00 | 0.000 | 0.473", "0.25 | 0.43 | 0.031 | 0.275", "0.50 | 0.85 | 0.126 | 0.125", "0.75 | 1.28 | 0.282 | 0.032", "1.00 | 1.71 | 0.498 | 0.000", "1.53 | 2.60 | 1.135 | 0.147", "2.06 | 3.51 | 1.985 | 0.603", "2.61 | 4.45 | (3.000) | 1.392", "3.21 | 5.48 | (4.273) | 2.593"]}, "host_crystal": {"primitive_cell_Å": ["3.0779 0.0000 0.0000", "-1.5390 2.6655 0.0000", "0.0000 0.0000 10.0772"], "supercell_matrix": [[0, 4, 0], [2, -1, -1], [-5, -2, 0]], "nearest_image_Å": 12.3, "means_over_directions_in_r²SCAN": {"optical_permittivity": 6.64, "static_permittivity": 10.0, "mean_longitudinal_optical_phonon_meV": 121}, "masses_of_one_band_and_valley_in_HSE06": {"electron": {"density_of_states": 0.35, "harmonic_mean": 0.34}, "hole": {"density_of_states": 1.6, "harmonic_mean": 0.68}}}, "notes_on_the_results": {"notes_with_values_in_HSE06_unless_they_name_another_method": ["In the search for starts this pair at +3 lay above its separated parts at every Fermi level, so there it isn't bound, and would last only while they can't move."]}, "run_times": ["HSE06 relaxation and search for lower electronic states in our DFT code, 3 runs (159 atoms): 19 to 23 s each on one H100.", "HSE06 in our DFT code: both charges' relaxations, the points of both curves, and the searches for lower electronic states (159 atoms): 211 s on one H100.", "HSE06 relaxation of the perfect supercell, and band edges in the primitive cell, in our DFT code (160 atoms): 12 s on one H200.", "HSE06 electron–phonon couplings with the band edges in our DFT code (159 atoms): 110 s on one H100.", "DD-r²SCAN in our DFT code: both charges' relaxations, the points of both curves, and the searches for lower electronic states (159 atoms): 199 s on one H100.", "DD-r²SCAN relaxation of the perfect supercell, and band edges in the primitive cell, in our DFT code (160 atoms): 15 s on one H100.", "HISS in our DFT code: both charges' relaxations, the points of both curves, and the searches for lower electronic states (159 atoms): 212 s on one H100.", "HISS relaxation of the perfect supercell, and band edges in the primitive cell, in our DFT code (160 atoms): 33 s on one H200.", "r²SCAN in our DFT code: both charges' relaxations, the points of both curves, and the searches for lower electronic states (159 atoms): 738 s on 32 vCPUs (AMD EPYC 9755).", "r²SCAN relaxation of the perfect supercell, and band edges in the primitive cell, in our DFT code (160 atoms): 17 s on 32 vCPUs (AMD EPYC)."]}